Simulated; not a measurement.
{"formula": "YRh4Ga2Al", "space_group": "R-3m", "property": "electric field gradients and quadrupole couplings", "method": {"name": "r²SCAN", "program": "dft", "known_error": "In our tests on 74 crystals, 83 quadrupole couplings of various elements lay typically 10% from the measured ones, and within 25% four times in five, though small ones can be far off."}, "notes": ["The gradients are for atoms at rest. Vzz is the tensor's principal value of largest size. A coupling is the size of eQVzz/h, for the isotope's tabulated quadrupole moment Q (Stone, IAEA, INDC(NDS)-0833, 2021). A site's number counts its element's sites in the structure's order."], "caution": "Some of these results are doubtful; see the notes after them.", "values": {"sites": {"Y": {"Vzz_1e21_V_per_m2": -3.31, "asymmetry": 0.0}, "Rh1": {"Vzz_1e21_V_per_m2": 2.65, "asymmetry": 0.0}, "Rh2": {"Vzz_1e21_V_per_m2": 2.54, "asymmetry": 0.0}, "Ga": {"Vzz_1e21_V_per_m2": 3.21, "asymmetry": 0.0, "isotope": "69Ga", "quadrupole_coupling_size_MHz": 13.3, "highest_NQR_line_MHz": 6.64}, "Al": {"Vzz_1e21_V_per_m2": -1.29, "asymmetry": 0.0, "Vzz_axis": "along c (towards a neighbouring Rh)", "isotope": "27Al", "quadrupole_coupling_size_MHz": 4.57, "highest_NQR_line_MHz": 1.37}}}, "structure": {"cell": {"a": 4.332, "c": 22.2}, "sites": [["Y", "3a", 0, 0, 0], ["Rh", "6c", 0, 0, 0.1302], ["Rh", "6c", 0, 0, 0.3891], ["Ga", "6c", 0, 0, 0.2464], ["Al", "3b", 0, 0, 0.5]], "relaxed_in": "r²SCAN", "starting_structure": "a calculated one from the Alexandria database"}, "ground_state": {"method": "r²SCAN", "program": "dft", "energy_above_hull_meV_per_atom": 41, "magnetic_order": "none"}, "notes_on_the_results": {"notes": ["By Löwdin's projections, Al's p orbital along the axis of Vzz holds 0.72 electrons, and the two across it 0.71 each on average. These counts move charge from anions to cations, so they compare only between sites with like neighbours, and to about 0.03 electron. In our tests an imbalance of under 0.2 electron followed the gradient poorly.", "At Y, Rh1, Rh2 and Ga, a coarser mesh of k-points may change the gradient by up to a quarter, or by 0.04 × 10²¹ V/m² where it is small."]}, "run_times": {"this_property": ["r²SCAN single point with electric field gradients, 2 runs (8 atoms): 11 s (1,728 k-points) and 18 s (4,000 k-points) on 16 vCPUs (AMD EPYC).", "r²SCAN single point (8 atoms, 864 k-points): 29 s on 4 vCPUs (Intel Xeon).", "Together these used 9.7 vCPU-minutes."]}}